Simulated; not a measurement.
{"formula": "SeO2", "space_group": "P2_12_12_1", "property": "Seebeck coefficient against doping and temperature", "of": {"carriers": "electrons"}, "method": {"name": "Boltzmann equation at a constant relaxation time, on HSE06's bands with spin–orbit coupling, as our own script fitted them to its levels and r²SCAN's", "program": "The DFT code and BoltzTraP2 26.3.1", "known_error": "In our only tests with gaps over 1 eV in r²SCAN, on three oxides and TiCoSb, whose gaps reach 2.2 eV, it fell short of all 14 measured coefficients, typically by a third. Our checks add no k-points between the lines that a note describes, so a value can occasionally be off by several times what they show, above all where many bands cross near an edge, as in a supercell."}, "notes": ["Each mass is that of one parabolic band with as many electrons and the same conductivity or Seebeck coefficient.", "The values without an axis are for grains of all orientations side by side.", "While one sign of carrier conducts, the coefficient depends on how the relaxation time changes with energy, and not on its length. The second set of values has scattering in proportion to the density of states, which in doped crystals missed measurements by more, nearly always falling short, and sometimes had the wrong sign.", "Doping only moves the Fermi level in the static crystal's bands, which is crude at 10²¹ per cm³. Phonon drag and polarons are left out, and whether the crystal can be so doped or so heated isn't calculated.", "The remaining notes are on the crystal's structure and ground state.", "The gap in r²SCAN+rVV10 is typically 20 to 30% too narrow, by our tests."], "caution": "Some of these results are doubtful; see the notes after them.", "structure": {"cell": {"a": 4.285, "b": 4.993, "c": 8.026}, "sites": [["Se", "4a", 0.1718, 0.0676, 0.4024], ["O", "4a", 0.1959, 0.1971, 0.2174], ["O", "4a", 0.2203, 0.6386, 0.0334]], "relaxed_in": "r²SCAN+rVV10", "starting_structure": "a calculated one from the Alexandria database"}, "values": {"net_doping_per_cm3": [1e+18, 1e+19, 1e+20, 1e+21], "seebeck_coefficient_microvolt_per_K": {"300 K": [-660, -463, -272, -112], "600 K": [-758, -559, -362, -175], "900 K": [-801, -603, -405, -210]}, "seebeck_coefficient_with_scattering_by_density_of_states_microvolt_per_K": {"300 K": [-578, -382, -198, -77], "600 K": [-694, -496, -302, -131], "900 K": [-751, -552, -356, -169]}, "seebeck_coefficient_by_axis_microvolt_per_K": {"a": {"300 K": [-660, -462, -270, -103], "600 K": [-742, -544, -346, -154], "900 K": [-779, -581, -382, -186]}, "b": {"300 K": [-647, -449, -262, -113], "600 K": [-758, -560, -364, -180], "900 K": [-807, -609, -411, -218]}, "c": {"300 K": [-672, -474, -283, -131], "600 K": [-785, -587, -390, -203], "900 K": [-828, -629, -431, -235]}}, "conductivity_over_relaxation_time_1e18_per_ohm_m_s": {"300 K": [0.016, 0.16, 1.6, 16], "600 K": [0.016, 0.16, 1.6, 15], "900 K": [0.015, 0.15, 1.5, 14]}, "conductivity_over_relaxation_time_by_axis_1e18_per_ohm_m_s": {"a": {"300 K": [0.027, 0.27, 2.7, 26], "600 K": [0.024, 0.24, 2.4, 23], "900 K": [0.021, 0.21, 2.1, 19]}, "b": {"300 K": [0.0098, 0.098, 0.95, 8.9], "600 K": [0.009, 0.09, 0.9, 8.7], "900 K": [0.0085, 0.085, 0.85, 8.3]}, "c": {"300 K": [0.012, 0.12, 1.3, 14], "600 K": [0.014, 0.14, 1.4, 15], "900 K": [0.015, 0.15, 1.5, 15]}}, "fermi_level_above_the_conduction_band_bottom_eV": {"300 K": [-0.12, -0.06, 0.0, 0.1], "600 K": [-0.31, -0.2, -0.07, 0.07], "900 K": [-0.53, -0.35, -0.17, 0.03]}, "conductivity_mass_in_electron_masses": {"300 K": [1.7, 1.7, 1.7, 1.7], "600 K": [1.8, 1.8, 1.8, 1.8], "900 K": [1.9, 1.9, 1.9, 2.0]}, "seebeck_mass_in_electron_masses": {"300 K": [3.6, 3.7, 3.8, 4.2], "600 K": [3.9, 3.9, 3.9, 3.8], "900 K": [3.6, 3.6, 3.6, 3.5]}, "highest_power_factor_over_relaxation_time_1e10_W_per_m_K2_s": {"300 K": 21, "600 K": 47, "900 K": 63}, "doping_at_that_power_factor_per_cm3": {"300 K": 8e+20, "600 K": 1e+21, "900 K": 1e+21}, "seebeck_coefficient_at_that_power_factor_microvolt_per_K": {"300 K": -124, "600 K": -175, "900 K": -210}, "gap_of_these_bands_eV": 4.75}, "ground_state": {"method": "r²SCAN+rVV10", "program": "dft", "energy_above_hull_meV_per_atom": 20, "magnetic_order": "none"}, "notes_on_the_results": {"notes": ["The bands are r²SCAN's, corrected by a fit to HSE06's own levels at 41 k-points. Near the edges the fit misses a point that is left out of it by about 5 meV, on average.", "The bands have a gap of 4.75 eV, against a gap of 3.77 eV in r²SCAN with spin–orbit coupling.", "Within 0.3 eV of their bottom, the conduction bands have minima at a point near k = (0, 0.28, 0) (2 valleys, in one spin–orbit branch), at a point near k = (0.33, 0.39, 0) (4 valleys, in one spin–orbit branch, 0.06 eV higher), at the zone-boundary point k = (0, 0, 0.5) (one valley, in one spin–orbit branch, 0.08 eV higher), at a point near k = (0.35, 0.5, 0) (2 valleys, in one spin–orbit branch, 0.10 eV higher) and further off at other points. Here k is in the reciprocal axes of the conventional cell. Valleys with a barrier of under 15 meV between them count as one. Where the coupling parts the spins, a valley that is named for a point may lie beside it. Where two bands cross, the interpolation can make the crossing look like a valley.", "The sums count the calculated bands' states within 1.2 eV of the band edges, with BoltzTraP2's limit on the Fermi function's argument (fd._FD_XMAX) set to 60. For the second set, our script finds the mean squared velocity at each energy in bins of 0.005 meV, on up to eight randomly shifted k-meshes.", "BoltzTraP2 interpolated the bands from 745 k-points that symmetry leaves distinct, and misses further points near the edges by about 1 meV. The crystal's lattice planes lie up to 8.0 Å apart, so each k-point near a band edge was put on a line of 16 across the zone, at right angles to those planes. As a check, the sums were repeated with lines of half as many, and with a Fourier series that is smoother from one line to the next, each time with other random shifts. That changes the given tables of Seebeck coefficients and conductivities by 2% or less, with a coefficient's size taken as at least 86 μV/K and at most 500.", "The highest power factor is sought among the dopings of 10¹⁷ to 10²¹ per cm³ that give the coefficient the carriers' own sign, and leave the Fermi level within 0.5 eV of the gap. At 600 and 900 K it is still rising at one of those limits.", "The remaining notes are on the crystal's structure and ground state.", "The crystal lies 20 meV per atom above another structure of this formula, a measured one (COD 9008418) in space group P4_2/mbc."]}, "run_times": {"this_property": ["r²SCAN single point, 2 runs (12 atoms): 10 s (72 k-points) and 19 s (224 k-points) on 4 vCPUs (AMD EPYC).", "r²SCAN single point with band energies, 4 runs (12 atoms, 72 k-points): from 9 s (bands at 10 k-points) to 33 s (bands at 89 k-points) on 4 vCPUs (AMD EPYC), summing to 75 s.", "r²SCAN+SOC single point with band energies, 7 runs (12 atoms, 72 k-points): from 9 s (bands at 10 k-points) to 31 s (bands at 110 k-points) on 16 vCPUs, summing to 2.0 min.", "Gaussian-process model of a hybrid's correction to the bands, 3 runs: 2 s each on 4 vCPUs (AMD EPYC), summing to 6 s.", "HSE06+SOC single point with band energies, 2 runs (12 atoms, 24 k-points, light settings): 81 s (bands at 13 k-points) and 2.3 min (bands at 18 k-points) on 16 vCPUs (AMD EPYC).", "r²SCAN+SOC single point with band energies, 4 runs (12 atoms, 72 k-points): from 67 s (bands at 125 k-points) to 4.4 min (bands at 126 k-points) on 16 vCPUs (Intel Xeon), summing to 9.5 min.", "BoltzTraP2, band interpolation and Boltzmann transport, 3 runs (12 atoms, 24 bands): from 53 s (745 irreducible k-points) to 60 s (465 irreducible k-points) on 4 vCPUs (AMD EPYC), summing to 2.8 min.", "BoltzTraP2, band interpolation and search for valleys (12 atoms, 24 bands, 248 irreducible k-points): 4 s on 4 vCPUs (AMD EPYC).", "Together these used 4.4 vCPU-hours."]}}